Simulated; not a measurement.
{"film": "amorphous In–Ga–Zn oxide (In:Ga:Zn = 1:4:1)", "defect": "one F in place of an O", "series": "F atoms in place of O in amorphous In–Ga–Zn oxide (In:Ga:Zn = 1:4:1), from site to site", "method": "Plane-wave PAW DFT in our DFT code, at the one k-point (¼, ¼, ¼) and at the film's own fixed lattice. r²SCAN found the structures, with the middle of a smooth cutoff at 330 eV in the searches and then at 540 eV. HSE06, DD-PBE0 and HISS are single points at those structures, at 510 eV. DD-PBE0 has 1/ε∞ = 0.294 of exact exchange, by the film's calculated ε∞, and HISS is a double range-separated hybrid. An even number of electrons was relaxed without spin, and then tested for a lower magnetic state in r²SCAN, but not in the hybrids. \"HSE06, relaxed\" is no single point, but has each structure converged again in HSE06. At each charge DFT relaxed starting structures about the site. Where a first round of those gave a form of the wanted sort, with an even number of electrons, a learned potential proposed more. The lowest form of that sort was taken, which needn't be the lowest in the cell. Where hops were searched, it then settled, step by step, into any lower minimum that it reaches with its charge kept, either over less than 0.2 eV or, if that minimum is no hop away, by a way no higher than its lowest hop. The film wasn't annealed about it. At +1 it's the ion F⁻ at the chosen O's site, or within 2.5 Å of it. At −1, r²SCAN searched for a form that traps two further electrons on metals, of which one lies within 4.2 Å of that site or of the ion. Where there is none, or the level (+1/−1) lies over the conduction edge, it's a shallow donor as far as this search shows, and any such trap is at most metastable. Its starts had the ion at or beside its site, so that form and level are for an ion that has had no time to diffuse away. Parting into a neutral vacancy and a distant ion is often lower, and is estimated apart, where both were calculated. That adds the vacancy's formation energy to that of the added ion that is its cell's lowest in r²SCAN, with no interaction or barrier. Charge 0 wasn't searched, since all three traps of one electron that we tested gave it to the band in a larger cell. A formation energy has the Fermi level at the same method's conduction edge, counts F from ½F₂ and O from ½O₂ at rest, and has Kumagai and Oba's correction for a charge's images. A level (q/q′) is the Fermi level at which those charges' lowest forms tie. Unless they say otherwise, levels are counted from the same method's conduction edge in the perfect cell, with its atoms at rest, so a positive one is in the band. The valence edge is that cell's highest filled level, and a level under it means that the holes would rather be in the band. Two charges' forms may lie at different places, and what is calculated from both then includes the energy of that move. The edges are from a 2×2×2 mesh through Γ. Electrons that spread over more than a quarter of the atoms are the band's, and give no value. Atoms' charges and spins, lengths and harmonic wavenumbers are r²SCAN's, the last with all but the defect's own atoms held. A free energy adds the ideal gases, those atoms' modes and an O₂'s spin states, less the chosen O's three modes for each O of the film that those atoms include or replace, and no other change in the film's vibrations or edges. To see whether the glass itself had relaxed, each of r²SCAN's forms was undone and relaxed, which can miss a gain. A form one hop away wasn't, and may include one. It's the end of a hop that was recorded, and others may end lower. In, Ga and Zn count as bonded to O, F or N within 2.65, 2.35 and 2.5 Å, and to Cl within 0.35 more. Two anions are bonded within 2.1 Å, or 2.3 with Cl. A metal's count of O leaves out an added O₂. Its bond to O is broken or made if it passes that length by 0.15 Å on both sides. Coordinates are in Å from the middle of the defect's anions, or from the O that has most of a lone hole, as are a form's distances to the chosen site and to other forms. The film's change leaves out any atom that is added or taken out, with its bonds.", "film's_making": "The film is modelled by 8 cubic, periodic and stoichiometric cells of 174 atoms, with no surface and no hydrogen of their own. A learned potential cooled each from a melt, at 10 K/ps from 1,900 to 700 K, at no pressure. r²SCAN relaxed the cells to zero pressure, though a cube keeps a shear stress of about 1 GPa, and aged them: it put a vacancy (neutral, and +2) or a proton at each O, or a hydride beside each metal atom, relaxed, undid that and relaxed again, and kept any form that was over 0.04 eV lower with no O–O or metal–metal bond. A wider search can still find lower ones. A sputtered or ALD film isn't made so, and its structure may differ.", "known_errors": "At 30 sites of ten such defects in three compositions, r²SCAN's search was repeated with up to twice the starts and other random shakes. Of their 55 forms, 51 kept their energy within 0.05 eV. The other four differed by 0.3 to 0.5 eV (20 to 35% of r²SCAN's mean gap), two each way, so a search can miss a lower form. The two that fell were among the five traps beside F or Cl, so the level (+1/−1) may well be too high, there by 0.15 eV. In cells four times as large, relaxed again in r²SCAN at the lower cutoff and with no new search, 55 formation energies moved by 0.13 eV, and 39 levels by 0.12 (root mean squares; both about 9% of that gap). Those of charged added O, of two holes and of two trapped electrons moved by up to 0.5. At the same structures, 16 r²SCAN levels differed in VASP by 0.04 eV, and 47 formation energies by 0.08 (root mean squares; 3 and 6% of that gap). From each method's conduction edge, 27 two-electron levels of added O, and of N, F or Cl in an O's place, lay on average 0.60 eV higher in r²SCAN than in the RPA with G₀W₀'s edge, and 0.42 higher in HSE06 (20 and 14% of G₀W₀'s gap). DD-PBE0's and HISS's differed from the RPA's by 2 and 4% of it (root mean squares).", "lab_check": "No energy or level of this defect in an amorphous film was compared with a measurement, so those and their trends with composition are unchecked. In crystals, the enthalpies of making ZnF₂ and GaF₃ from their metals' oxides and F₂, with O₂ given off, were compared with measured ones, at 298 K and with r²SCAN's harmonic modes. HSE06's were 2.5% off (0.05 eV for each F; a root mean square), within our bar of 0.2 eV, r²SCAN's and DD-PBE0's 3%, and HISS's 6%. In crystalline In₂O₃ and ZnO, r²SCAN's search found no form that traps further electrons. That agrees with measured films of In₂O₃ and (Mg,Zn)O, in which F is a shallow donor, though most of their F gives no carrier. HSE06's gap of amorphous InGaZnO₄ is 21% under measured ones, and DD-PBE0's and HISS's are 8 to 9% over.", "cell": {"atoms": "In12 Ga48 Zn12 O102", "side_Å": 12.82, "film's_density_g/cm³": 5.53}, "site": "cell 2, site 112 (Ga3), an O that was chosen at random, apart from its cell's others", "that_O_in_the_perfect_film": {"its_metals_(and_how_many_O_each_has)": "Ga at 1.83 Å (4 O), Ga at 1.87 Å (5 O), Ga at 1.97 Å (6 O)", "Bader_charge_e": -1.33, "electron's_potential_energy_over_the_mean_at_O_eV": -0.14, "atoms_within_3.5_Å_of_it_xyz": "O 0.00 0.00 0.00; Ga -0.64 -0.57 1.62; Ga 0.95 1.41 -0.78; Ga -1.20 -0.74 -1.38; O -0.76 0.92 -2.22; O -1.58 -2.04 -0.06; O 2.46 0.95 0.36; O 0.31 0.66 2.79; O 0.37 3.00 0.04; O 0.12 -2.03 -2.25; O -2.44 -0.28 1.84; Ga 2.96 -0.92 0.18; Zn -0.20 2.43 1.95; O -3.07 0.12 -0.71; O 2.66 -1.12 -1.62; O -0.40 -2.20 2.47; O 1.74 1.76 -2.43; Zn 2.35 0.93 2.38"}, "cell's_gap_eV": {"r²SCAN": 1.83, "HSE06": 2.99, "DD-PBE0": 4.13, "HISS": 3.94, "HSE06, relaxed": 3.02}, "calculated_static_permittivity_in_the_correction": 11.9, "charges": [{"charge": "+1", "starting_structures": "25", "it_is": "a fluoride ion", "its_anions": [{"atom": "F", "its_metals_(and_how_many_O_each_has)": "Ga at 1.89 Å (4 O), Ga at 2.03 Å (4 O), Ga at 2.31 Å (5 O)", "Bader_charge_e": -0.8}], "from_the_chosen_site_Å": 0.2, "film's_change": {"furthest_move": "O by 0.20 Å"}, "atoms_within_3.5_Å_xyz": "F 0.00 0.00 0.00; Ga -0.79 -0.70 1.57; Ga 0.91 1.45 -1.08; Ga -1.33 -0.85 -1.68; O -0.72 0.85 -2.23; O 2.34 0.88 0.10; O -1.54 -1.98 -0.20; O 0.24 0.56 2.59; O 0.30 2.94 -0.15; Zn -0.26 2.37 1.79; O -2.55 -0.30 1.64; Ga 2.91 -0.99 -0.05; O 0.05 -2.09 -2.41; O -3.12 0.06 -0.91; Zn 2.29 0.88 2.15; O -0.47 -2.31 2.36; O 2.56 -1.16 -1.84; O 2.47 -1.13 2.06; O -2.14 2.43 1.26", "its_own_atoms'_wavenumbers_cm⁻¹": [470, 315, 156], "formation_energy_eV": {"r²SCAN": -0.31, "HSE06": -0.06, "DD-PBE0": 0.41, "HISS": 0.35, "HSE06, relaxed": -0.02}, "of_which_the_images'_correction_in_r²SCAN_eV": 0.12, "to_add_for_a_free_energy_eV": {"against": "1 bar of F₂ and 0.2 bar of O₂", "100 °C": -0.07, "250 °C": -0.09, "400 °C": -0.12}}, {"charge": "−1", "starting_structures": "52, of which 28 shared their charge with a band, or had no bond to hold it", "it_is": "a fluoride ion, with two electrons trapped near it", "its_anions": [{"atom": "F", "its_metals_(and_how_many_O_each_has)": "Ga at 1.90 Å (4 O), Ga at 2.11 Å (4 O)", "Bader_charge_e": -0.8}], "trapped_electrons": {"of_the_highest_filled_level": "Ga with 4 O has 21% (and gains 0.65 e), Ga with 4 O has 18% (and gains 0.46 e)", "closest_of_those_metals": "Ga–Ga at 2.86 Å, against 3.49 in the perfect film"}, "from_the_chosen_site_Å": 2.04, "film's_change": {"furthest_move": "O by 0.50 Å", "bonds_broken": "1 Ga–O and 1 Zn–O", "bonds_made": "1 Ga–O"}, "atoms_within_3.5_Å_xyz": "F 0.00 0.00 0.00; Ga 1.76 0.60 -0.41; Ga -1.66 1.07 0.75; O 2.18 -1.40 0.10; O -1.67 -0.43 2.00; O -2.62 -0.24 -0.64; O 1.56 0.49 2.24; O 1.25 2.48 -0.07; O 1.69 0.41 -2.23; O -0.64 -2.92 -0.18; Ga 1.02 -2.78 0.66; O -1.01 -0.35 -2.85; In -1.66 -1.94 -1.66; Ga -0.41 2.89 -1.07; In 0.06 -0.57 3.14; Zn 1.23 2.38 1.95; O -0.76 2.30 2.28; Ga 0.78 -0.90 -3.13; Ga -2.50 0.84 -2.14", "its_own_atoms'_wavenumbers_cm⁻¹": [425, 250, 204], "trapped_electrons'_Kohn–Sham_level_from_the_conduction_edge_eV": {"r²SCAN": -0.56, "HSE06": -1.17, "DD-PBE0": -2.15, "HISS": -1.69, "HSE06, relaxed": -1.24}, "formation_energy_eV": {"r²SCAN": 0.92, "HSE06": 0.76, "DD-PBE0": 0.33, "HISS": 0.62, "HSE06, relaxed": 0.73}, "of_which_the_images'_correction_in_r²SCAN_eV": 0.12, "to_add_for_a_free_energy_eV": {"against": "1 bar of F₂ and 0.2 bar of O₂", "100 °C": -0.07}}], "between_the_charges'_forms_in_r²SCAN_Å": {"+1 and −1": 2.0}, "levels_from_the_conduction_edge_eV": {"(+1/−1)": {"r²SCAN": 0.61, "HSE06": 0.41, "DD-PBE0": -0.04, "HISS": 0.14, "HSE06, relaxed": 0.37}}, "stablest_of_these_charges_at_the_conduction_edge,_before_any_hop": {"r²SCAN": "+1", "HSE06": "+1", "DD-PBE0": "−1", "HISS": "+1", "HSE06, relaxed": "+1"}, "those_methods_agree_on_it": false, "formation_energy_of_this_site's_bare_vacancy,_before_any_settling_elsewhere,_by_charge_eV": {"+2": {"r²SCAN": 4.69, "HSE06": 4.93, "DD-PBE0": 5.96, "HISS": 6.08, "HSE06, relaxed": 4.99}, "0": {"r²SCAN": 4.41, "HSE06": 4.24, "DD-PBE0": 4.35, "HISS": 4.76, "HSE06, relaxed": 4.24}}, "energy_of_filling_it_from_½F₂,_with_electrons_at_the_conduction_edge_eV": {"from charge 0 to +1": {"r²SCAN": -4.72, "HSE06": -4.3, "DD-PBE0": -3.95, "HISS": -4.41, "HSE06, relaxed": -4.26}, "from charge +2 to +1": {"r²SCAN": -4.99, "HSE06": -4.99, "DD-PBE0": -5.55, "HISS": -5.73, "HSE06, relaxed": -5.02}}, "if_it_parts_into_that_vacancy_and_a_distant_ion": {"added_ions_compared_in_this_cell": 2, "formation_energy_of_the_lowest_at_−1_eV": {"r²SCAN": -3.48, "HSE06": -3.48, "DD-PBE0": -4.04, "HISS": -4.18, "HSE06, relaxed": -3.51}, "its_sum_with_the_neutral_vacancy's_eV": {"r²SCAN": 0.93, "HSE06": 0.76, "DD-PBE0": 0.32, "HISS": 0.58, "HSE06, relaxed": 0.73}, "that_sum_over_the_searched_form_at_−1_eV": {"r²SCAN": 0.01, "HSE06": 0.0, "DD-PBE0": -0.02, "HISS": -0.05, "HSE06, relaxed": 0.0}, "level_(+1/−1)_with_that_sum,_from_the_conduction_edge_eV": {"r²SCAN": 0.62, "HSE06": 0.41, "DD-PBE0": -0.05, "HISS": 0.11, "HSE06, relaxed": 0.38}}, "notes": ["At charge −1 the ion lies 2.0 Å from its site, so that form may be better seen as an added ion near a neutral vacancy.", "In r²SCAN, HSE06, HISS and relaxed HSE06 it's a shallow donor here, unless the ion can leave its site behind, and this form at −1 is at most metastable."], "note_on_the_runs": "A run of rough relaxations has up to four, with the time of all and the steps of the longest.", "run_times": ["rough r²SCAN relaxations of a search, in our DFT code, 25 runs (174 atoms): 103 to 2,611 s each on 4 vCPUs (AMD EPYC, Intel Xeon).", "relaxations with a learned potential, and not DFT (174 atoms): 7 s on one shared H100.", "r²SCAN relaxation and single point, in our DFT code, 3 runs (174 atoms): 178 to 215 s each on 8 vCPUs (AMD EPYC).", "single points in HSE06, DD-PBE0, HISS, with the search for lower states, in our DFT code, 3 runs (174 atoms): 39 to 41 s each on one H100.", "HSE06 relaxation and single point, in our DFT code, 3 runs (174 atoms): 22 to 23 s each on one H100.", "r²SCAN force constants by finite differences, in our DFT code, 3 runs (174 atoms): 241 to 432 s each on 8 vCPUs (AMD EPYC, Intel Xeon).", "the molecule F₂ in each method, with its modes, in our DFT code (2 atoms): 341 s on 8 vCPUs (Intel Xeon).", "the molecule O₂ in each method, in our DFT code (2 atoms): 68 s on one H200.", "rough r²SCAN relaxations of a search, in our DFT code (174 atoms): 54 s on 8 vCPUs (AMD EPYC).", "single points in r²SCAN, HSE06, DD-PBE0, HISS, with the search for lower states, in our DFT code (174 atoms): 160 s on one H100.", "single points in HSE06, with the search for lower states, in our DFT code (174 atoms): 41 s on one H100."]}